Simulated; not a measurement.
{"material": "amorphous SiO₂/largely crystalline HfO₂ with an oxide layer of 75% Ta and 25% Li", "family": "dipole layers between amorphous silica and largely crystalline hafnia", "design": {"dopant": "Li", "codopant": "Ta", "share": 75}, "added_cations_1e14_per_cm2": {"Li": 1.81, "Ta": 5.44}, "method": "Learned potentials made this structure. NEP89 quenched the two films, and PET-MAD relaxed them, and then, with every mass set to 25 u, melted the middle of the stack at 5000 K, held it at 3200 K for 4.5 ps, cooled it to 1400 K in 9 ps and then to 100 K, and relaxed it. r²SCAN at 500 eV (PAW, Γ point, dipole correction) then relaxed it for up to 12 steps, towards 0.12 eV/Å. Atoms tagged 0 stayed where the potentials put them, and those tagged 2 moved as one body. The undoped stacks' and crystalline oxides' values were calculated beforehand in the DFT code, with the same PAW files. A threshold shift is the vacuum step of a blank, which is the same stack with a layer of HfO₂, less this stack's.", "check_against_measurements": "This method missed its check: for six elements, differences between mean shifts were 0.32 V off, where 0.25 was allowed and predicting no change gives 0.44. That supports a large change's direction, and not its size. The other quantities are unchecked. No measured shift was compared for Li.", "limits": "There is no silicon channel, gate metal or fixed charge, and the layer was put at the interface by hand. The potentials have no explicit long-range electrostatics. PET-MAD's energies favour large dipoles more than r²SCAN's do, so it probably exaggerates differences between layers. The slab's free faces can set its gap. The melt's height is fixed by an assumed volume for each oxide, which the added thickness mostly repeats.", "note": "This is one small glass. Its step scatters from glass to glass by 0.6 to 1.2 V, depending on the layer, so only the mean of many is a prediction. A state's shares are as the DFT code divides it among the atoms, and another division would give other shares.", "zero_of_the_shifts": "The blank only adds HfO₂ to HfO₂, which should shift nothing, yet its vacuum step lies 0.26 ± 0.05 V from that of the stack with no layer, for an unknown cause. So the zero of these shifts is unsure by about that much, and those from the blank were mostly more negative than the measured ones.", "threshold_shift_of_all_cells_V": {"mean": -0.517, "standard_error": 0.08, "cells": 126, "mean_from_the_stack_with_no_layer": -0.257}, "r2SCAN": {"vacuum_step_hafnia_less_silica_eV": -0.709, "slab_gap_eV": 3.8, "highest_filled_state_shares": {"O": 0.93, "Si": 0.05, "Hf": 0.0, "Ta": 0.01, "Li": 0.02}, "lowest_empty_state_shares": {"O": 0.34, "Si": 0.02, "Hf": 0.04, "Ta": 0.59, "Li": 0.0}, "threshold_shift_V": -1.132, "largest_force_left_eV_per_angstrom": 0.09, "dopants": {"Li": {"effective_coordination_number": 2.78, "oxygen_bond_angstrom": 1.928, "share_of_its_oxygens_on_Si": 0.67, "share_of_its_oxygens_on_Hf": 0.5}, "Ta": {"effective_coordination_number": 5.01, "oxygen_bond_angstrom": 1.932, "share_of_its_oxygens_on_Si": 0.4, "share_of_its_oxygens_on_Hf": 0.57}}, "Si_O_Si_bridges": 40, "oxygens_on_one_Si": 16, "O_O_bonds": 0}, "structure_from_the_learned_potentials": {"cell_angstrom": [10.5, 10.5, 29.0], "elements": "O Si O Si O O Si Si O Si O Si O O O O Si O O O O Si Si O O O Si O O O O O Si O O O O Si O O O O Si O O Si Si Si O O O Si O O Si O O O O O O Si Si O O O O O Si Si Si Si O Hf O O Hf O O O Hf Hf O O O Hf O Hf O Hf O O Hf O O O O Hf O O O O O Hf Hf O O Hf Hf O O Hf Hf O Hf O O Hf O O O O O O O O Hf O Hf O Hf O O O O O O Hf O O O Hf Hf Hf O Ta O Ta Li O O O Ta Ta Ta O Ta O O O O O O Li O O O O", "tags": "001110000111110001010111100110010101011101101011111100110110000000000011112222222112121111212222121111112121222222222121111222211122121211112111111111111111111111111111", "positions_angstrom": [[10.264, 2.8, 5.358], [2.263, 7.018, 6.902], [0.224, 7.259, 12.845], [8.236, 1.011, 13.788], [1.36, 8.077, 10.407], [3.798, 2.827, 8.147], [10.419, 5.594, 7.398], [8.931, 3.667, 5.866], [3.517, 6.931, 5.899], [4.332, 9.508, 11.521], [4.311, 1.314, 9.974], [3.706, 2.831, 9.762], [6.947, 1.563, 9.892], [5.784, 10.066, 10.959], [2.628, 7.058, 8.482], [5.298, 7.05, 7.723], [6.586, 6.3, 8.315], [8.763, 3.898, 14.304], [7.691, 7.498, 8.38], [9.237, 6.606, 10.561], [1.378, 5.684, 6.719], [9.456, 2.946, 15.424], [7.789, 8.86, 15.026], [9.227, 2.546, 9.915], [0.652, 0.109, 10.834], [4.754, 1.205, 6.206], [3.985, 2.627, 6.543], [8.437, 1.249, 12.174], [1.092, 2.365, 12.618], [5.816, 10.239, 8.176], [1.142, 0.468, 5.988], [4.826, 8.49, 12.636], [9.658, 3.0, 8.428], [6.055, 2.65, 17.068], [2.437, 2.69, 5.994], [2.749, 4.448, 12.785], [10.167, 6.987, 8.174], [9.943, 6.142, 11.963], [4.718, 3.911, 10.384], [6.999, 1.681, 14.599], [7.506, 3.908, 5.08], [3.671, 6.346, 10.749], [5.722, 0.554, 9.636], [3.308, 9.922, 7.298], [5.738, 5.436, 12.339], [5.055, 7.336, 6.136], [0.538, 9.366, 9.798], [9.08, 7.5, 9.236], [6.204, 5.913, 9.834], [7.451, 3.505, 11.767], [9.46, 9.013, 9.672], [5.036, 5.416, 10.884], [1.452, 8.335, 6.394], [1.031, 9.946, 8.394], [2.861, 7.521, 9.982], [2.252, 3.117, 10.454], [5.306, 8.948, 5.912], [3.715, 8.88, 10.171], [6.509, 7.926, 14.832], [5.923, 6.235, 5.27], [10.247, 4.506, 8.58], [1.723, 9.815, 6.973], [6.281, 4.722, 5.841], [6.855, 5.044, 7.331], [4.933, 3.802, 5.913], [8.547, 2.899, 7.249], [9.44, 5.187, 6.176], [0.447, 2.175, 7.843], [0.943, 2.064, 6.273], [4.836, 10.209, 6.87], [1.658, 3.796, 11.895], [8.006, 2.226, 10.942], [0.499, 10.38, 20.198], [0.421, 9.008, 18.672], [0.628, 6.246, 23.856], [0.623, 8.688, 23.918], [9.378, 2.3, 23.495], [2.374, 6.295, 21.898], [4.124, 6.245, 23.855], [2.375, 1.048, 21.914], [2.374, 7.541, 23.487], [3.959, 2.739, 17.697], [6.322, 5.186, 17.889], [9.374, 9.02, 22.105], [0.586, 9.948, 13.622], [5.877, 2.3, 23.496], [4.349, 10.351, 20.167], [5.881, 1.202, 19.896], [1.27, 6.453, 15.234], [2.438, 6.514, 19.806], [5.872, 6.299, 21.897], [9.32, 5.108, 18.103], [0.627, 4.883, 22.38], [2.375, 3.766, 22.098], [7.626, 8.688, 23.92], [0.626, 3.445, 23.914], [10.103, 2.829, 18.968], [9.375, 7.544, 23.488], [4.216, 6.486, 17.858], [2.434, 8.37, 18.604], [7.691, 10.32, 20.191], [4.186, 7.604, 20.224], [4.146, 8.817, 16.709], [9.508, 6.248, 19.799], [4.125, 10.134, 22.396], [0.607, 7.556, 20.075], [9.378, 6.296, 21.901], [2.55, 7.404, 16.671], [7.626, 10.136, 22.398], [5.877, 3.77, 22.101], [7.626, 1.003, 23.873], [2.376, 2.298, 23.496], [0.625, 10.135, 22.396], [9.379, 3.766, 22.096], [7.629, 4.882, 22.377], [0.629, 1.001, 23.872], [4.123, 8.686, 23.916], [9.461, 1.19, 19.812], [4.126, 1.0, 23.871], [4.793, 2.698, 19.452], [4.007, 5.111, 20.24], [9.104, 7.923, 18.653], [0.324, 3.562, 16.127], [5.876, 9.024, 22.108], [7.629, 3.445, 23.91], [5.876, 1.052, 21.914], [5.874, 7.542, 23.487], [4.058, 6.606, 15.249], [7.729, 9.373, 18.35], [6.316, 7.997, 18.858], [4.125, 4.882, 22.379], [2.374, 9.021, 22.105], [7.597, 5.318, 20.173], [9.376, 1.047, 21.915], [5.159, 10.479, 14.714], [7.624, 6.248, 23.851], [2.491, 8.573, 14.658], [4.456, 8.948, 18.736], [0.659, 5.044, 20.146], [3.225, 0.03, 12.2], [4.125, 3.443, 23.912], [7.75, 3.731, 18.205], [4.53, 8.619, 14.668], [5.629, 6.178, 19.701], [5.985, 0.087, 18.112], [0.576, 8.062, 14.598], [7.45, 9.876, 16.299], [7.317, 4.703, 13.276], [2.637, 5.416, 14.264], [7.96, 9.879, 13.734], [9.202, 8.124, 15.164], [7.617, 2.329, 19.622], [1.422, 0.541, 12.45], [0.642, 4.118, 17.957], [5.941, 0.92, 16.149], [2.108, 3.054, 18.29], [5.145, 5.457, 16.311], [6.381, 4.988, 14.947], [1.646, 5.84, 17.916], [9.561, 1.499, 14.624], [3.881, 4.16, 16.265], [0.318, 4.786, 11.697], [4.081, 1.117, 16.67], [6.764, 9.059, 12.394], [9.45, 10.484, 18.183], [8.525, 2.758, 16.713], [0.832, 8.599, 16.654], [8.524, 6.013, 12.818]]}, "structure_after_r2SCAN": {"cell_angstrom": [10.5, 10.5, 29.0], "elements": "O Si O Si O O Si Si O Si O Si O O O O Si O O O O Si Si O O O Si O O O O O Si O O O O Si O O O O Si O O Si Si Si O O O Si O O Si O O O O O O Si Si O O O O O Si Si Si Si O Hf O O Hf O O O Hf Hf O O O Hf O Hf O Hf O O Hf O O O O Hf O O O O O Hf Hf O O Hf Hf O O Hf Hf O Hf O O Hf O O O O O O O O Hf O Hf O Hf O O O O O O Hf O O O Hf Hf Hf O Ta O Ta Li O O O Ta Ta Ta O Ta O O O O O O Li O O O O", "tags": "001110000111110001010111100110010101011101101011111100110110000000000011112222222112121111212222121111112121222222222121111222211122121211112111111111111111111111111111", "positions_angstrom": [[10.264, 2.8, 5.358], [2.263, 7.018, 6.902], [0.362, 7.01, 12.645], [8.253, 0.605, 13.574], [1.404, 8.058, 10.399], [3.798, 2.827, 8.147], [10.419, 5.594, 7.398], [8.931, 3.667, 5.866], [3.517, 6.931, 5.899], [4.423, 9.389, 11.474], [4.317, 1.26, 9.965], [3.707, 2.765, 9.749], [6.946, 1.54, 9.757], [5.844, 10.026, 10.929], [2.628, 7.058, 8.482], [5.298, 7.05, 7.723], [6.586, 6.3, 8.315], [8.851, 3.571, 14.032], [7.691, 7.498, 8.38], [9.236, 6.482, 10.493], [1.378, 5.684, 6.719], [9.508, 2.574, 15.126], [7.983, 8.384, 14.71], [9.252, 2.478, 9.892], [0.715, 0.037, 10.893], [4.754, 1.205, 6.206], [3.985, 2.627, 6.543], [8.349, 0.997, 11.989], [1.219, 2.214, 12.672], [5.816, 10.239, 8.176], [1.142, 0.468, 5.988], [4.949, 8.207, 12.395], [9.658, 3.0, 8.428], [6.069, 1.948, 16.953], [2.437, 2.69, 5.994], [2.804, 4.334, 12.607], [10.167, 6.987, 8.174], [9.98, 5.924, 11.84], [4.704, 3.857, 10.367], [7.017, 1.128, 14.464], [7.506, 3.908, 5.08], [3.679, 6.293, 10.722], [5.723, 0.521, 9.623], [3.308, 9.922, 7.298], [5.775, 5.331, 12.313], [5.055, 7.336, 6.136], [0.57, 9.34, 9.809], [9.083, 7.472, 9.238], [6.196, 5.885, 9.824], [7.426, 3.355, 11.666], [9.49, 8.962, 9.719], [5.032, 5.355, 10.872], [1.452, 8.335, 6.394], [1.031, 9.946, 8.394], [2.894, 7.491, 9.977], [2.227, 2.96, 10.384], [5.306, 8.948, 5.912], [3.775, 8.839, 10.102], [6.776, 7.376, 14.408], [5.923, 6.235, 5.27], [10.247, 4.506, 8.58], [1.723, 9.815, 6.973], [6.281, 4.722, 5.841], [6.855, 5.044, 7.331], [4.933, 3.802, 5.913], [8.547, 2.899, 7.249], [9.44, 5.187, 6.176], [0.447, 2.175, 7.843], [0.943, 2.064, 6.273], [4.836, 10.209, 6.87], [1.674, 3.614, 11.829], [8.004, 2.09, 10.85], [0.656, 9.75, 19.932], [0.611, 8.384, 18.459], [0.812, 5.502, 23.584], [0.807, 7.943, 23.646], [9.562, 1.555, 23.223], [2.558, 5.551, 21.626], [4.307, 5.5, 23.583], [2.559, 0.303, 21.642], [2.558, 6.797, 23.215], [3.957, 2.006, 17.532], [6.449, 4.491, 17.716], [9.558, 8.276, 21.833], [0.851, 9.641, 13.648], [6.061, 1.555, 23.224], [4.538, 9.594, 19.948], [5.988, 0.523, 19.639], [1.366, 5.983, 15.025], [2.652, 5.831, 19.546], [6.055, 5.555, 21.625], [9.484, 4.56, 17.833], [0.811, 4.138, 22.108], [2.559, 3.021, 21.826], [7.81, 7.943, 23.648], [0.809, 2.7, 23.642], [10.027, 2.257, 18.658], [9.559, 6.799, 23.216], [4.35, 5.853, 17.672], [2.628, 7.716, 18.381], [7.874, 9.613, 19.915], [4.375, 6.902, 20.008], [4.386, 8.138, 16.464], [9.702, 5.62, 19.551], [4.309, 9.39, 22.124], [0.818, 6.878, 19.825], [9.562, 5.551, 21.629], [2.713, 6.833, 16.438], [7.81, 9.391, 22.126], [6.06, 3.026, 21.829], [7.81, 0.258, 23.601], [2.56, 1.553, 23.224], [0.809, 9.39, 22.124], [9.563, 3.021, 21.824], [7.812, 4.137, 22.105], [0.812, 0.256, 23.6], [4.307, 7.942, 23.644], [9.57, 0.53, 19.549], [4.31, 0.256, 23.599], [4.697, 1.87, 19.317], [4.2, 4.399, 19.948], [9.305, 7.301, 18.43], [0.4, 3.082, 15.852], [6.06, 8.28, 21.836], [7.813, 2.7, 23.638], [6.06, 0.307, 21.642], [6.058, 6.798, 23.215], [4.202, 5.947, 15.077], [7.906, 8.702, 18.072], [6.525, 7.288, 18.609], [4.309, 4.137, 22.107], [2.558, 8.276, 21.833], [7.809, 4.592, 19.917], [9.56, 0.302, 21.643], [5.262, 9.839, 14.512], [7.807, 5.503, 23.579], [2.72, 8.006, 14.421], [4.658, 8.236, 18.503], [0.822, 4.344, 19.834], [3.334, -0.125, 12.211], [4.308, 2.698, 23.64], [7.959, 3.116, 18.056], [4.748, 7.941, 14.417], [5.829, 5.501, 19.49], [6.121, -0.631, 17.887], [0.786, 7.656, 14.413], [7.552, 9.288, 16.033], [7.373, 4.522, 13.166], [2.709, 4.812, 14.275], [8.134, 9.456, 13.453], [9.41, 7.74, 14.981], [7.706, 1.629, 19.388], [1.538, 0.37, 12.51], [0.75, 3.522, 17.712], [5.998, 0.257, 15.977], [2.054, 2.248, 18.009], [5.194, 4.752, 16.208], [6.466, 4.432, 14.842], [1.837, 5.173, 17.636], [9.616, 1.132, 14.317], [3.902, 3.478, 16.117], [0.304, 4.544, 11.582], [4.115, 0.393, 16.508], [6.86, 8.711, 12.138], [9.596, 9.854, 17.916], [8.527, 2.369, 16.371], [1.075, 8.125, 16.449], [8.621, 5.824, 12.759]]}, "run_times": ["melt and quench of 2 cells with the learned potential PET-MAD, 64 runs (168 atoms): 2,199 to 11,601 s each on 4 vCPUs (AMD EPYC, Intel Xeon).", "r²SCAN relaxation, 127 runs (168 atoms): 124 to 690 s each on 16 vCPUs (AMD EPYC, Intel Xeon).", "HSE06 single point, 4 runs (168 atoms): 436 to 1,161 s each on 16 vCPUs (AMD EPYC, Intel Xeon)."]}